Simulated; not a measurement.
{"formula": "Cu2Si", "space_group": "Cm", "property": "relaxed structure and formation energy", "method": {"name": "r²SCAN", "program": "dft", "known_error": "On alloys and other crystals with few anions or none in our tests, it missed measured formation enthalpies by 0.05 eV per atom and volumes by 1.5% on average. Its competing phases and elements may have used any of our builds. Put on one zero, their energies agreed within 0.13 meV per atom in nine of ten, but about one magnetic run in fifty ended in another state."}, "notes": ["A learned potential took the relaxation's first steps, and DFT finished it. No distortion of lower symmetry was looked for, except any that an order of spins or orbitals brings, so the crystal may be unstable against one.", "The hull is built from a list of measured and predicted phases of these elements, in the same method. Most of those were relaxed by a learned potential and then loosely by DFT, which in a few left the potential's cell as it was.", "In our tests the cohesive energies of 22 transition metals missed by 0.4 eV per atom on average, and a compound carries its elements' errors in proportion.", "The states at the Fermi level are averaged over about 0.1 eV.", "A label such as Cu1 counts that element's sites, in the structure's order.", "The formation energy is relative to fcc Cu and diamond Si."], "caution": "Some of these results are doubtful; see the notes after them.", "values": {"formation_energy_eV_per_atom": 0.057, "energy_above_hull_meV_per_atom": 124, "cohesive_energy_eV_per_atom": 4.1, "band_gap_eV": 0.0, "states_at_fermi_level_per_eV_per_atom": 0.25, "unenhanced_sommerfeld_coefficient_mJ_per_K2_per_mol_of_atoms": 0.59, "density_g_per_cm3": 7.08, "volume_Å3_per_atom": 12.13, "magnetic_order": "none", "dimensions_of_bonding": 3, "is_polar": true, "nearest_neighbours_Å": {"Cu–Si": 2.4}, "neighbours": {"Cu1": "5 Si (2 at 2.45, 2 at 2.54 and 1 at 2.60 Å) and 7 Cu at 2.62 to 2.67 Å [anticuboctahedron]", "Cu2": "4 Si at 2.46 Å and 8 Cu at 2.51 to 2.67 Å [anticuboctahedron]", "Cu3": "3 Si (1 at 2.40 and 2 at 2.42 Å) and 9 Cu at 2.51 to 2.74 Å [anticuboctahedron]", "Cu4": "4 Si (1 at 2.45, 2 at 2.46 and 1 at 2.53 Å) and 8 Cu at 2.62 to 2.74 Å [anticuboctahedron]", "Si1": "8 Cu at 2.40 to 2.53 Å and 2 Si at 2.67 Å", "Si2": "8 Cu at 2.42 to 2.60 Å and 2 Si at 2.67 Å"}, "lowest_mixture_of_other_formulas": [{"formula": "Cu4Si", "space_group": "P2_13", "share_of_atoms": 0.833, "formation_energy_eV_per_atom": -0.081, "structure_is_from": "our own calculations"}, {"formula": "Si", "share_of_atoms": 0.167}], "energy_above_that_mixture_meV_per_atom": 124}, "structure": {"cell": {"a": 9.198, "b": 2.671, "c": 6.014, "beta": 99.91}, "sites": [["Cu", "2a", 0, 0, 0], ["Cu", "2a", 0.0705, 0, 0.5927], ["Cu", "2a", 0.347, 0, 0.6632], ["Cu", "2a", 0.6934, 0, 0.2985], ["Si", "2a", 0.4183, 0, 0.2974], ["Si", "2a", 0.7135, 0, 0.8972]], "relaxed_in": "r²SCAN", "before_relaxation": {"source": "a calculated one from the Alexandria database", "space_group": "Cm", "cell": {"a": 9.197, "b": 2.783, "c": 5.992, "beta": 102.03}, "sites": [["Cu", "2a", 0, 0, 0], ["Cu", "2a", 0.0634, 0, 0.5966], ["Cu", "2a", 0.3416, 0, 0.6613], ["Cu", "2a", 0.683, 0, 0.3084], ["Si", "2a", 0.4054, 0, 0.2876], ["Si", "2a", 0.7189, 0, 0.9104]]}}, "notes_on_the_results": {"notes": ["Another structure of this formula, one from Alexandria in space group P-62m, lies 28 meV per atom below the crystal. That structure has a formation energy of 0.029 eV per atom and 12.0 Å³ per atom, and is listed with 9 atoms in its primitive cell. On its own mesh of k-points, that structure's gap is zero in r²SCAN.", "No lower state came from starting with parallel spins."]}, "run_times": {"relaxation_and_ground_state": ["The learned potential PET-MAD, first guess at the structure, which DFT may not use (6 atoms): 13 s on 4 vCPUs (AMD EPYC).", "r²SCAN single point, 5 runs (6 atoms): from 9 s (120 k-points, spin-polarised) to 31 s (1,296 k-points) on 4 vCPUs (Intel Xeon), summing to 94 s.", "r²SCAN relaxation, 2 runs (6 atoms): 16 s (1,296 k-points, 6 steps) and 27 s (540 k-points, 8 steps) on 16 vCPUs.", "r²SCAN single point with band energies (6 atoms, 750 k-points, bands at 802 k-points): 17 s on 16 vCPUs (Intel Xeon).", "Together these used 23 vCPU-minutes."]}}